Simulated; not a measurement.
{"formula": "SrCdBiI", "space_group": "R-3m", "property": "refractive index and optical absorption", "method": {"name": "r²SCAN+rVV10 by independent particles, moved to HSE06's gap, without excitons, local fields, phonons or spin–orbit coupling", "program": "dft", "known_error": "In our test on PbTe, whose gap spin–orbit coupling nearly closes, this method falsely made it a solar cell of 28% efficiency."}, "notes": ["Coordinates of k are in the reciprocal axes of the conventional cell.", "The remaining notes are on the crystal's structure and ground state.", "Without spin–orbit coupling, the gap in r²SCAN+rVV10 of a compound of Pb, Bi or Po can be far wider than the real one, as it is in PbTe and Bi₂Te₃.", "With spin–orbit coupling a gap in r²SCAN+rVV10 is usually too narrow, so it needn't be nearer the real one than the gap without."], "caution": "Some of these results are doubtful; see the notes after them.", "structure": {"cell": {"a": 4.809, "c": 44.414}, "sites": [["Sr", "6c", 0, 0, 0.09], ["Cd", "6c", 0, 0, 0.3107], ["Bi", "6c", 0, 0, 0.3788], ["I", "6c", 0, 0, 0.2038]], "relaxed_in": "r²SCAN+rVV10", "starting_structure": "a calculated one from the Alexandria database"}, "values": {"refractive_index_at_long_wavelengths": 3.06, "electronic_permittivity": 9.37, "refractive_index_at_589_nm": 3.19, "refractive_index_at_589_nm_by_polarisation": {"across c": 3.16, "along c": 3.28}, "birefringence_at_long_wavelengths": 0.42, "birefringence_at_589_nm": 0.12, "abbe_number": null, "onset_of_direct_absorption_at_1_per_μm_eV": 0.97, "onset_above_band_gap_eV": 0.57, "onset_of_direct_absorption_at_10_per_μm_eV": 2.0, "direct_absorption_at_589_nm_per_μm": 10, "efficiency_of_an_ideal_solar_cell_0.5_μm_thick_by_direct_absorption_percent": 7.2}, "ground_state": {"method": "r²SCAN+rVV10", "program": "dft", "energy_above_hull_meV_per_atom": 13, "magnetic_order": "none"}, "notes_on_the_results": {"notes": ["Spin–orbit coupling takes much of HSE06's gap, so this spectrum, which lacks it, may be far from the real one.", "Every transition is moved up by 0.21 eV, which makes the least direct gap 0.42 eV, as in HSE06. That is also its band gap, to within 0.02 eV.", "The transition across r²SCAN+rVV10's least direct gap, at the zone-boundary point k = (0, 0, 1.5), is forbidden or nearly so: its Kane energy 2|p|²/m is under 0.01 eV. The first transition at that point whose mean Kane energy is 1 eV or more lies 0.56 eV higher.", "Direct absorption that is under 1 per μm, but can still matter in a thick piece, begins at the least direct gap of 0.42 eV.", "Some polarisation reaches 1 per μm at 0.96 eV, and at 1.88 eV all of them do, a spread of 0.92 eV. By axis, it is first reached at 0.96 eV across c and 1.88 eV along c.", "Up to 7 eV, the mean ε₂, smoothed by 0.1 eV, has peaks of 3.7 at 1.5 eV, 18 at 3.2 eV and 9.6 at 4.8 eV.", "Light of 589 nm lies above the direct gap, so the index there is the real part of a complex one, which we haven't tested and which can change fast with the wavelength. The mean index rises by 0.3948 from 656 to 486 nm, for an Abbe number of 5.5, which doesn't count, since the crystal absorbs at or near those wavelengths.", "Sunlight (AM1.5G) offers 66.9 mA/cm² above the band gap of 0.40 eV, of which a film 500 nm thick on a mirror, with no reflection at its front, absorbs 50.9. With only the radiative loss of a perfect absorber with that gap, a film's efficiency would be 7.2%. That is as uncertain as the absorption near the edge.", "The shift exceeds the gap that it corrects, so the strength of the absorption near the edge is uncertain. Local fields would lower the index and the absorption most for light polarised perpendicular to its layers. In our tests on four layered semiconductors, that index less the one within the layers was 0.2 to 0.6 too high, so a large birefringence may be half the real one, and a small one many times too small or of the wrong sign. If p, d or f levels of Bi and I form a band edge, spin–orbit coupling mixes them, which can brighten a weak or forbidden transition, though not one that parity forbids, and can shrink the spread between polarisations.", "Spin–orbit coupling, which is left out, leaves little or no band gap, and may move the onsets too. A solar cell's efficiency could be far from this one.", "The onsets share the error of HSE06's gap. In our tests on 27 semiconductors to which it gave under 1 eV, HSE06 missed the measured gap by 0.2 eV on average."]}, "run_times": {"this_property": ["HSE06 single point with band energies, 4 runs (8 atoms, 64 k-points): from 19 s (bands at 1 k-point) to 31 s (bands at 6 k-points) on 16 vCPUs (AMD EPYC), summing to 98 s.", "r²SCAN+rVV10 single point with independent-particle optics (8 atoms, 128 k-points, 123 bands, k·p interpolation between the k-points): 2.0 min on 4 vCPUs (Intel Xeon).", "r²SCAN+rVV10 single point with independent-particle optics (8 atoms, 128 k-points, 1 k-point for the optics, 22 empty bands): 47 s on 4 vCPUs (Intel Xeon).", "Together these used 37 vCPU-minutes."]}}